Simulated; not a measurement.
{"formula": "Sr6NiZn", "space_group": "Amm2", "property": "relaxed structure and formation energy", "method": {"name": "r²SCAN", "program": "dft", "known_error": "On alloys and other crystals with few anions or none in our tests, it missed measured formation enthalpies by 0.05 eV per atom and volumes by 1.5% on average. Its competing phases and elements may have used any of our builds. Put on one zero, their energies agreed within 0.13 meV per atom in nine of ten, but about one magnetic run in fifty ended in another state."}, "notes": ["A learned potential took the relaxation's first steps, and DFT finished it. No distortion of lower symmetry was looked for, except any that an order of spins or orbitals brings, so the crystal may be unstable against one.", "The hull is built from a list of measured and predicted phases of these elements, in the same method. Most of those were relaxed by a learned potential and then loosely by DFT, which in a few left the potential's cell as it was.", "In our tests the cohesive energies of 22 transition metals missed by 0.4 eV per atom on average, and a compound carries its elements' errors in proportion.", "The states at the Fermi level are averaged over about 0.1 eV.", "A label such as Sr1 counts that element's sites, in the structure's order.", "The formation energy is relative to fcc Sr (ferromagnetic in r²SCAN, unlike the real metal; the moments lower that metal by about 8 meV per Sr atom), ferromagnetic fcc Ni and hcp Zn.", "Our list of phases has no other structure of this formula, so none was compared."], "caution": "Some of these results are doubtful; see the notes after them.", "values": {"formation_energy_eV_per_atom": -0.006, "energy_above_hull_meV_per_atom": 68, "cohesive_energy_eV_per_atom": 2.12, "band_gap_eV": 0.0, "states_at_fermi_level_per_eV_per_atom": 0.82, "unenhanced_sommerfeld_coefficient_mJ_per_K2_per_mol_of_atoms": 1.93, "density_g_per_cm3": 3.0, "volume_Å3_per_atom": 45.02, "magnetic_order": "ferromagnetic", "kind_of_order_is_decided_in_this_method": false, "net_moment_μB_per_formula_unit": 0.28, "dimensions_of_bonding": 3, "is_polar": true, "nearest_neighbours_Å": {"Ni–Zn": 2.36, "Sr–Ni": 3.03, "Sr–Zn": 3.18, "Sr–Sr": 3.99}, "neighbours": {"Sr1": "10 Sr at 4.15 to 4.37 Å", "Sr2": "10 Sr (2 at 4.15, 6 at 4.25 and 2 at 4.26 Å)", "Sr3": "1 Ni at 3.03 Å, 2 Zn at 3.22 Å and 8 Sr at 4.19 to 4.27 Å", "Sr4": "1 Zn at 3.18 Å, 2 Ni at 3.26 Å and 8 Sr at 3.99 to 4.37 Å", "Ni": "2 Zn at 2.36 Å (128° apart) and 6 Sr (2 at 3.03 and 4 at 3.26 Å)", "Zn": "2 Ni at 2.36 Å (128° apart) and 6 Sr (2 at 3.18 and 4 at 3.22 Å)"}, "energy_above_that_mixture_meV_per_atom": 68}, "structure": {"cell": {"a": 4.259, "b": 11.62, "c": 14.557}, "sites": [["Sr", "2a", 0, 0, 0], ["Sr", "2b", 0.5, 0, 0.2443], ["Sr", "4d", 0, 0.1835, 0.7498], ["Sr", "4e", 0.5, 0.1718, 0.5023], ["Ni", "2a", 0, 0, 0.6017], ["Zn", "2b", 0.5, 0, 0.6724]], "relaxed_in": "r²SCAN", "before_relaxation": {"source": "a calculated one from the Alexandria database", "space_group": "Amm2", "cell": {"a": 4.296, "b": 11.581, "c": 14.153}, "sites": [["Sr", "2a", 0, 0, 0], ["Sr", "2b", 0.5, 0, 0.2477], ["Sr", "4d", 0, 0.1904, 0.7536], ["Sr", "4e", 0.5, 0.1731, 0.507], ["Ni", "2a", 0, 0, 0.6058], ["Zn", "2b", 0.5, 0, 0.6853]]}}, "notes_on_the_results": {"notes": ["In a separate calculation of its elastic constants at 0 K, a strain lowered the structure's energy, so it came out mechanically unstable. These values are for it undistorted.", "The magnetic order is undecided, since no order with opposed spins was tried. DFT often gives a metal weak moments that the real one lacks, so this one's may not be real."]}, "run_times": {"relaxation_and_ground_state": ["The learned potential PET-OMat, first guess at the structure, which DFT may not use (8 atoms): 9 s on 4 vCPUs (AMD EPYC).", "r²SCAN single point, 4 runs (8 atoms): from 23 s (144 k-points, light settings) to 2.1 min (144 k-points, spin-polarised, light settings) on 4 vCPUs (AMD EPYC), summing to 5.0 min.", "r²SCAN relaxation, 4 runs (8 atoms): from 15 s (120 k-points, 6 steps) to 2.6 min (288 k-points, spin-polarised, 5 steps) on 16 vCPUs (AMD EPYC), summing to 4.7 min.", "r²SCAN single point with band energies (8 atoms, 288 k-points, bands at 113 k-points, spin-polarised): 1.8 min on 16 vCPUs (AMD EPYC).", "Together these used 2.1 vCPU-hours."]}}